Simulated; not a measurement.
{"formula": "C18H24Cl2N4O2", "space_group": "P-1", "property": "effective masses", "method": {"name": "r²SCAN+rVV10 without spin–orbit coupling or phonons, as the bare bands' conductivity masses, averaged over each edge's carriers at 300 K", "program": "The DFT code and BoltzTraP2 26.3.1"}, "notes": ["A carrier's mass is the harmonic mean over directions.", "The distance to the next band is the least at one k-point, among the states within 0.1 eV of the edge.", "Values are capped at 50 mₑ. A heavier mass is only rough, and the interpolation's noise can make it far too light.", "Coordinates of k are in the reciprocal axes of the conventional cell.", "The remaining notes are on the crystal's structure and ground state.", "In a crystal of molecules, the gap in r²SCAN+rVV10 was typically 35 to 45% narrower than by G₀W₀ in our tests."], "values": {"electron_mass_mₑ": 5.1, "electron_masses_by_direction_mₑ": {"at 5° from a": 2.5, "at 15° from c": 5.1, "normal to the ac plane": "over 50"}, "electron_density_of_states_mass_mₑ": 6.2, "effective_density_of_conduction_states_at_300_K_per_cm3": 3.9e+20, "conduction_bottom_at": "zone-boundary point k = (0.5, 0, 0.5)", "distance_to_the_next_conduction_band_eV": 0.26, "hole_mass_mₑ": 8.1, "hole_masses_by_direction_mₑ": {"at 9° from a": 3.4, "at 4° from c": 15, "at 4° from the normal to the ac plane": "over 50"}, "hole_density_of_states_mass_mₑ": 7.9, "effective_density_of_valence_states_at_300_K_per_cm3": 5.6e+20, "valence_top_at": "zone-boundary point k = (0.5, 0, 0.5)", "distance_to_the_next_valence_band_eV": 0.05}, "structure": {"cell": {"a": 6.79, "b": 8.574, "c": 8.668, "alpha": 70.84, "beta": 80.13, "gamma": 70.46}, "sites": [["C", "2i", 0.0203, 0.4542, 0.0898], ["C", "2i", 0.1403, 0.263, 0.1167], ["C", "2i", 0.152, 0.1097, 0.7215], ["C", "2i", 0.1755, 0.1064, 0.5599], ["C", "2i", 0.1751, 0.1669, 0.2909], ["C", "2i", 0.2383, 0.9544, 0.837], ["C", "2i", 0.2814, 0.9543, 0.5163], ["C", "2i", 0.3426, 0.8015, 0.7934], ["C", "2i", 0.3666, 0.7985, 0.6323], ["H", "2i", 0.0099, 0.3567, 0.4125], ["H", "2i", 0.0548, 0.2009, 0.0711], ["H", "2i", 0.0701, 0.2278, 0.7539], ["H", "2i", 0.1106, 0.516, 0.1313], ["H", "2i", 0.1296, 0.532, 0.8373], ["H", "2i", 0.2264, 0.9481, 0.9651], ["H", "2i", 0.271, 0.5443, 0.4423], ["H", "2i", 0.2929, 0.2477, 0.0466], ["H", "2i", 0.3198, 0.4339, 0.6213], ["H", "2i", 0.3364, 0.9102, 0.2817], ["H", "2i", 0.4056, 0.6831, 0.8888], ["H", "2i", 0.4483, 0.6807, 0.5993], ["O", "2i", 0.2076, 0.4854, 0.5458], ["N", "2i", 0.1123, 0.2342, 0.4162], ["N", "2i", 0.2781, 0.9984, 0.3482], ["Cl", "2i", 0.4253, 0.6732, 0.2214]], "relaxed_in": "r²SCAN+rVV10", "starting_structure": "a measured one from the Crystallography Open Database"}, "ground_state": {"method": "r²SCAN+rVV10", "program": "dft", "energy_above_hull_meV_per_atom": 121, "magnetic_order": "none"}, "notes_on_the_results": {"notes": ["Electrons, whose edge lies at the zone-boundary point k = (0.5, 0, 0.5): 2.53 mₑ at 5° from a, 5.14 at 15° from c and 280 normal to the ac plane, with a harmonic mean of 5.05. Their density-of-states mass, with all bands and valleys, is 6.24 mₑ. At the edge's own wavevector, the next band lies 0.43 eV higher. Among the states within 0.1 eV of the edge, that vertical distance falls to about 0.26 eV.", "Holes, whose edge lies at the zone-boundary point k = (0.5, 0, 0.5): 3.37 mₑ at 9° from a, 14.6 at 4° from c and 140 at 4° from the normal to the ac plane, with a harmonic mean of 8.07. Their density-of-states mass, with all bands and valleys, is 7.95 mₑ. At the edge's own wavevector, the next band lies 0.29 eV lower. Among the states within 0.1 eV of the edge, that vertical distance falls to about 0.05 eV."], "on_the_method": {"known_error": "We have no test on crystals of molecules or on bands as narrow as its electrons' and holes', whose masses depend strongly on the functional, and whose real carriers often hop as small polarons."}}, "run_times": {"this_property": ["r²SCAN+rVV10 single point with band energies, 5 runs (50 atoms, 24 k-points): from 6 s (bands at 1 k-point) to 31 s (bands at 320 k-points) on 16 vCPUs, summing to 98 s.", "BoltzTraP2, band interpolation and Boltzmann transport (50 atoms, 6 bands, 327 irreducible k-points): 2 s on 4 vCPUs (AMD EPYC).", "Together these used 26 vCPU-minutes."]}}